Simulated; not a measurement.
{"formula": "Cs3Sc3NpSe8", "space_group": "R-3m", "property": "relaxed structure and formation energy", "method": {"name": "r²SCAN+rVV10", "program": "dft", "known_error": "On compounds of Pa to Cm in our tests, with or without rVV10, it missed over 50 measured formation enthalpies by 0.07 to 0.08 eV per atom and 147 volumes by 2.2% on average."}, "notes": ["A learned potential took the relaxation's first steps, and DFT finished it. No distortion of lower symmetry was looked for, except any that an order of spins or orbitals brings, so the crystal may be unstable against one.", "The values with spin–orbit coupling rest on a further run, with no atom moved and the spins started along c. All the others leave it out. With Pa to Cm we haven't tested the coupling's effect on the formation energy against measurement, and it can differ much between functionals and between programs.", "The hull is built from a list of measured and predicted phases of these elements, in the same method. Most of those were relaxed by a learned potential and then loosely by DFT, which in a few left the potential's cell as it was.", "In our tests the cohesive energies of 22 transition metals missed by 0.4 eV per atom on average, and a compound carries its elements' errors in proportion.", "In our tests the cohesive energies of Th to Cm missed by up to 1 eV per atom.", "A label such as Se1 counts that element's sites, in the structure's order.", "The formation energy is relative to bcc Cs, hcp Sc (ferromagnetic in r²SCAN+rVV10, unlike the real metal; the moments lower that metal by about 40 meV per Sc atom), α-Np and trigonal Se.", "Our list of phases has no other structure of this formula, so none was compared.", "A partly filled 5f shell has several states in r²SCAN, and a calculation can end in one that is up to 0.1 eV per atom above the lowest, with another gap and another ranking of the magnetic orders.", "The moments on neptunium are the spins alone, without the orbital moment, which opposes the spin and is usually as large or larger. The real moments on neptunium, and their order, may be quite different, or they may vanish.", "Neptunium has no stable isotope, so this crystal is radioactive.", "With spin–orbit coupling a gap in r²SCAN+rVV10 is usually too narrow, so it needn't be nearer the real one than the gap without.", "r²SCAN+rVV10 can choose the wrong magnetic order, or give one to a crystal that really has none."], "caution": "Some of these results are doubtful; see the notes after them.", "structure": {"cell": {"a": 7.997, "c": 25.132}, "sites": [["Cs", "9d", 0.5, 0, 0.5], ["Sc", "9e", 0.5, 0, 0], ["Np", "3a", 0, 0, 0], ["Se", "6c", 0, 0, 0.2747], ["Se", "18h", 0.1613, 0.8387, 0.6063]], "relaxed_in": "r²SCAN+rVV10", "before_relaxation": {"source": "a calculated one from the Alexandria database", "space_group": "R-3m", "cell": {"a": 8.083, "c": 25.38}, "sites": [["Cs", "9d", 0.5, 0, 0.5], ["Sc", "9e", 0.5, 0, 0], ["Np", "3a", 0, 0, 0], ["Se", "6c", 0, 0, 0.2749], ["Se", "18h", 0.1618, 0.8382, 0.607]]}}, "values": {"formation_energy_eV_per_atom": -1.835, "energy_above_hull_meV_per_atom": 2, "cohesive_energy_eV_per_atom": 4.6, "band_gap_eV": 1.4, "gap_is_direct": false, "least_direct_gap_eV": 1.52, "density_g_per_cm3": 5.02, "volume_Å3_per_atom": 30.93, "magnetic_order": "antiferromagnetic", "kind_of_order_is_decided_in_this_method": false, "net_moment_μB_per_formula_unit": 0.0, "formation_energy_with_spin_orbit_eV_per_atom": -1.832, "band_gap_with_spin_orbit_eV": 1.19, "dimensions_of_bonding": 3, "is_polar": false, "nearest_neighbours_Å": {"Sc–Se": 2.73, "Np–Se": 2.82, "Cs–Se": 3.56}, "neighbours": {"Cs": "6 Se at 3.56 Å", "Sc": "6 Se (4 at 2.73 and 2 at 2.74 Å) [ScSe₆ octahedron, angles 86 to 94°]", "Np": "6 Se at 2.82 Å [NpSe₆ octahedron, angles 86 to 94°]", "Se1": "3 Sc at 2.74 Å and 3 Cs at 3.56 Å", "Se2": "2 Sc at 2.73 Å, 1 Np at 2.82 Å and 2 Cs at 3.56 Å"}, "shortest_distances_of_other_pairs_Å": {"Cs–Cs": 4.0, "Sc–Sc": 4.0, "Sc–Np": 4.0}, "lowest_mixture_of_other_formulas": [{"formula": "Cs2Sc2NpSe6", "space_group": "C2/m", "share_of_atoms": 0.733, "formation_energy_eV_per_atom": -1.825, "structure_is_from": "Alexandria"}, {"formula": "CsScSe2", "space_group": "P6_3/mmc", "share_of_atoms": 0.267, "formation_energy_eV_per_atom": -1.867, "structure_is_from": "Alexandria"}], "energy_above_that_mixture_meV_per_atom": 2}, "notes_on_the_results": {"notes": ["Through its 6 Se, Sc shares edges with 4 Sc and 2 Np. Through its 6 Se, Np shares edges with 6 Sc. That count leaves out Cs.", "The relaxed crystal is itself among the listed phases, one from Alexandria.", "The magnetic order is undecided, since the states that were compared may fill their orbitals differently.", "Its gap is called direct or indirect in the zone of the magnetic cell, which is twice as large as the crystal's primitive cell and folds its bands. r²SCAN puts the filled 5f levels of neptunium too high and the empty ones too low, so the real gap may be much wider than r²SCAN's.", "Its band edges weren't searched for again with spin–orbit coupling, so its gap with that may be too wide."]}, "run_times": {"relaxation_and_ground_state": ["The learned potential PET-OMat, first guess at the structure, which DFT may not use (15 atoms): 13 s on 4 vCPUs (AMD EPYC).", "r²SCAN+rVV10 single point, 2 runs (15 atoms, spin-polarised): 36 s (50 k-points, light settings) and 63 s (25 k-points) on 4 vCPUs (AMD EPYC).", "r²SCAN+rVV10 single point, 9 runs (spin-polarised): from 33 s (15 atoms, 50 k-points, light settings) to 2.1 min (30 atoms, 50 k-points) on 16 vCPUs, summing to 11 min.", "r²SCAN+rVV10 relaxation, 2 runs (spin-polarised): 84 s (15 atoms, 108 k-points, 5 steps) and 3.6 min (30 atoms, 24 k-points, 4 steps) on 16 vCPUs (AMD EPYC).", "r²SCAN+rVV10 single point with band energies, 3 runs (30 atoms, spin-polarised): from 81 s (9 k-points, bands at 8 k-points) to 7.3 min (50 k-points, bands at 44 k-points) on 16 vCPUs, summing to 14 min.", "r²SCAN+rVV10+SOC single point with band energies (30 atoms, 9 k-points, bands at 8 k-points): 23 min on 16 vCPUs (Intel Xeon).", "Together these used 14 vCPU-hours."]}}